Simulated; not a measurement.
{"formula": "V2IrPt5", "space_group": "Amm2", "property": "Bader charges", "method": {"name": "r²SCAN, with Bader's analysis of the density", "program": "our DFT code", "known_error": "In our tests on over 100 crystals, our DFT code's and VASP's mean charges of an element differed by 0.01 e in the median, and by about 0.3 e at most, in perchlorates, where our DFT code's match a calculation with all the electrons."}, "notes": ["A Bader charge is not an oxidation state: in a salt it's usually smaller, and in an alloy it also counts how the atoms share the space.", "Our own script averages the atoms' charges, and gives any maximum of the density on a bond between two like atoms of a non-metal or metalloid to those atoms.", "Electrons between the atoms, as in an electride, count as an atom's unless the density has a maximum there.", "The values leave out spin–orbit coupling.", "The remaining notes are on the crystal's structure and ground state.", "r²SCAN can give a metal moments that are too large, or that the real one lacks, and can choose the wrong order."], "caution": "The crystal's structure or ground state is in some doubt; see the notes after the results.", "values": {"mean_charges_e": {"V": 1.43, "Ir": -0.39, "Pt": -0.49}, "mean_basin_volumes_Å3": {"V": 8.9, "Ir": 16.4, "Pt": 16.5}}, "structure": {"cell": {"a": 4.464, "b": 5.464, "c": 9.553}, "sites": [["V", "2a", 0, 0, 0], ["V", "2b", 0.5, 0, 0.3405], ["Ir", "2a", 0, 0, 0.5014], ["Pt", "2b", 0.5, 0, 0.8407], ["Pt", "4d", 0, 0.2452, 0.2529], ["Pt", "4e", 0.5, 0.25, 0.0856]], "relaxed_in": "r²SCAN", "starting_structure": "a calculated one from the Open Quantum Materials Database"}, "ground_state": {"method": "r²SCAN", "program": "our DFT code", "energy_above_hull_meV_per_atom": 59, "magnetic_order": "ferrimagnetic", "kind_of_order_is_decided_in_this_method": false}, "notes_on_the_results": {"notes": ["The remaining notes are on the crystal's structure and ground state.", "The magnetic order is undecided, since the lowest states are too close to rank with confidence."]}, "run_times": {"this_property": ["Our DFT code, r²SCAN single point with Bader charges (32 atoms, 192 k-points, spin-polarised): 8.2 min on 16 vCPUs (AMD EPYC)."]}}